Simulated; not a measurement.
{"formula": "Mg2RhB6", "space_group": "Pbam", "property": "orbital make-up of the electronic states", "method": {"name": "r²SCAN, with Löwdin's projections of the states", "program": "our DFT code", "known_error": "In our tests on 61 crystals, our DFT code and VASP agreed within 0.05 eV on a centre and 1 point on a share nine times in ten, but another choice of orbitals often changes a share by 10 to 60% of itself, and typically moves a centre by 0.1 eV, or by 0.3 for an early metal's d and 0.7 for a metal's p."}, "notes": ["Our DFT code projects the states on free atoms' orbitals, made orthogonal by Löwdin's method, and our own script averages over energy, so counts and shares are approximate.", "A shell's centre is the mean energy of the middle 80% of its filled states, over all its element's atoms, and its marks are the means around their 10% and 90% points. Its count includes its share of the bonds, so a formally empty shell has one too.", "Energies are from the Fermi level, and states are counted down to −12 eV, or −17 for B 2p. A shell may have gaps between its marks, so its centre is a mean and needn't be a level. Weight in a distant band can pull a mark far out, and the centre too.", "Densities of states are of both spins, and are converged to about 5%, except beside narrow peaks and in dips. Those at the Fermi level are averaged over about 0.1 eV, so beside a steep edge they take in its tail.", "The rest of the states lies in shells that aren't named, such as most elements' outer s, or in no orbital, as between the atoms. Most metals' empty p shells aren't projected on, so their neighbours' counts and shares take in part of that weight."], "structure": {"cell": {"a": 8.834, "b": 11.069, "c": 3.43}, "sites": [["Mg", "4g", 0.0553, 0.128, 0], ["Mg", "4g", 0.1751, 0.4144, 0], ["Rh", "4g", 0.142, 0.6811, 0], ["B", "4h", 0.0189, 0.2884, 0.5], ["B", "4h", 0.0556, 0.565, 0.5], ["B", "4h", 0.0929, 0.9749, 0.5], ["B", "4h", 0.1306, 0.8194, 0.5], ["B", "4h", 0.2043, 0.2391, 0.5], ["B", "4h", 0.2447, 0.0792, 0.5]], "relaxed_in": "r²SCAN", "starting_structure": "a calculated one from the Open Quantum Materials Database"}, "values": {"filled_shells": {"Rh 4d": {"electrons_per_atom": 8.0, "centre_eV": -4.08, "lower_mark_eV": -7.4, "upper_mark_eV": -1.7}, "B 2p": {"electrons_per_atom": 2.8, "centre_eV": -4.49, "lower_mark_eV": -9.6, "upper_mark_eV": -1.2}}, "states_at_the_fermi_level_per_eV_per_atom": 0.07, "mean_states_per_eV_per_atom_in_ranges_from_the_fermi_level": {"−1.5 to 0 eV": 0.2, "−0.3 to 0 eV": 0.085, "0 to 0.3 eV": 0.094, "0 to 1.5 eV": 0.15}, "shares_at_the_fermi_level_percent": {"B 2p": 66, "Rh 4d": 24, "the rest": 10}, "states_at_the_fermi_level_per_eV_per_atom_of_its_element": {"Rh 4d": 0.15, "B 2p": 0.069}}, "ground_state": {"method": "r²SCAN", "program": "our DFT code", "energy_above_hull_meV_per_atom": 0, "magnetic_order": "none"}, "notes_on_the_results": {"notes": ["Within 1.5 eV of the Fermi level the density of states, per eV and atom and averaged over about 0.1 eV, is highest (0.43) at the lower end of that range. Within 1.5 eV of the Fermi level it is lowest (0.059) at −0.05 eV."]}, "run_times": {"this_property": ["Our DFT code, r²SCAN single point with density of states (36 atoms, 160 k-points, 912-point k-mesh for the density of states): 97 s on 16 vCPUs (AMD EPYC)."]}}